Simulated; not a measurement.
{"formula": "MnCoB2", "space_group": "Pmn2_1", "property": "relaxed structure and formation energy", "method": {"name": "r²SCAN", "program": "dft", "known_error": "On magnetic metals in our tests, it missed measured formation enthalpies by 0.08 eV per atom and volumes by 2% on average. Its competing phases and elements may have used one too. Put on one zero, their energies agreed within 0.13 meV per atom in nine of ten, but about one magnetic run in fifty ended in another state."}, "notes": ["A learned potential took the relaxation's first steps, and DFT finished it. No distortion of lower symmetry was looked for, except any that an order of spins or orbitals brings, so the crystal may be unstable against one.", "The hull is built from a list of measured and predicted phases of these elements, in the same method. Most of those were relaxed by a learned potential and then loosely by DFT, which in a few left the potential's cell as it was.", "In our tests the cohesive energies of 22 transition metals missed by 0.4 eV per atom on average, and a compound carries its elements' errors in proportion.", "The states at the Fermi level are averaged over about 0.1 eV.", "A label such as B1 counts that element's sites, in the structure's order.", "r²SCAN puts the magnetic metals Cr, Fe and Co too low in energy beside many of their compounds, so one that has been made can seem unstable, most of all where that element is among its competing phases. In our tests, the formation energies of CoSb, Co₂P, Zr₂Co, HfCo₂, FeGe, FeSi and Cr₃Si lay about 0.1 to 0.2 eV per atom above measured ones, but those of Pt's alloys with Cr or Fe (CrPt₃, FePt, FePt₃ and Fe₃Pt) lay about as far below.", "r²SCAN can give a metal moments that are too large, or that the real one lacks, and can choose the wrong order."], "caution": "Some of these results are doubtful; see the notes after them.", "structure": {"cell": {"a": 2.995, "b": 5.328, "c": 4.017}, "sites": [["Mn", "2a", 0, 0.0701, 0], ["Co", "2a", 0, 0.5767, 0.2573], ["B", "2a", 0, 0.2268, 0.4986], ["B", "2a", 0, 0.705, 0.7625]], "relaxed_in": "r²SCAN", "before_relaxation": {"source": "a calculated one from the Open Quantum Materials Database", "space_group": "Pmn2_1", "cell": {"a": 3.017, "b": 5.307, "c": 4.013}, "sites": [["Mn", "2a", 0, 0.0653, 0], ["Co", "2a", 0, 0.5798, 0.2541], ["B", "2a", 0, 0.2253, 0.4958], ["B", "2a", 0, 0.7069, 0.7584]]}}, "values": {"formation_energy_eV_per_atom": -0.335, "energy_above_hull_meV_per_atom": 43, "cohesive_energy_eV_per_atom": 5.42, "band_gap_eV": 0.0, "states_at_fermi_level_per_eV_per_atom": 0.27, "unenhanced_sommerfeld_coefficient_mJ_per_K2_per_mol_of_atoms": 0.65, "density_g_per_cm3": 7.02, "volume_Å3_per_atom": 8.01, "magnetic_order": "antiferromagnetic", "kind_of_order_is_decided_in_this_method": false, "net_moment_μB_per_formula_unit": 0.0, "dimensions_of_bonding": 3, "is_polar": true, "nearest_neighbours_Å": {"B–B": 1.81, "Co–B": 2.1, "Mn–B": 2.17}, "neighbours": {"Mn": "7 B (2 at 2.17, 3 at 2.18 and 2 at 2.19 Å), 4 Co (2 at 2.60, 1 at 2.82 and 1 at 2.89 Å) and 6 Mn (4 at 2.61 and 2 at 3.00 Å)", "Co": "7 B (4 at 2.10, 2 at 2.12 and 1 at 2.14 Å), 4 Mn (2 at 2.60, 1 at 2.82 and 1 at 2.89 Å) and 4 Co at 2.64 Å", "B1": "2 B at 1.81 Å (112° apart), 3 Co at 2.10 Å and 4 Mn (1 at 2.17 and 3 at 2.18 Å)", "B2": "2 B at 1.81 Å (112° apart), 4 Co (1 at 2.10, 2 at 2.12 and 1 at 2.14 Å) and 3 Mn (1 at 2.17 and 2 at 2.19 Å)"}, "lowest_mixture_of_other_formulas": [{"formula": "CoB", "space_group": "Pnma", "share_of_atoms": 0.5, "formation_energy_eV_per_atom": -0.287, "structure_is_from": "the Materials Project"}, {"formula": "MnB", "space_group": "Pnma", "share_of_atoms": 0.5, "formation_energy_eV_per_atom": -0.468, "structure_is_from": "the Materials Project"}], "energy_above_that_mixture_meV_per_atom": 43}, "measured": ["Measured on Co0.5Mn0.5B (alloy, Pnma): saturation moment per atom 0.4245 μB (VSM)."], "notes_on_the_results": {"notes": ["The formation energy is relative to antiferromagnetic δ-Mn (lower in r²SCAN than its usual form), ferromagnetic fcc Co (lower in r²SCAN than its usual form) and α-rhombohedral B.", "Another structure of this formula, one from the Materials Project in space group Pmc2_1, lies 20 meV per atom above the crystal.", "The relaxed crystal is itself among the listed phases, one from OQMD.", "The magnetic order is undecided, since the lowest states are too close to rank with confidence.", "It has no gap, as the valence and conduction bands overlap, by at least 0.44 eV."]}, "run_times": {"relaxation_and_ground_state": ["The learned potential PET-OMat, first guess at the structure, which DFT may not use (8 atoms): 9 s on 4 vCPUs (AMD EPYC).", "r²SCAN single point, 8 runs (8 atoms): from 18 s (144 k-points, spin-polarised) to 34 s (630 k-points, spin-polarised, light settings) on 4 vCPUs, summing to 3.0 min.", "r²SCAN single point, 16 runs (spin-polarised): from 8 s (8 atoms, 630 k-points, light settings) to 99 s (32 atoms, 180 k-points, light settings) on 16 vCPUs (AMD EPYC), summing to 6.3 min.", "r²SCAN relaxation, 6 runs (spin-polarised): from 10 s (8 atoms, 540 k-points, 2 steps) to 29 s (16 atoms, 288 k-points, 8 steps) on 16 vCPUs (AMD EPYC), summing to 2.0 min.", "r²SCAN single point with band energies, 4 runs (16 atoms, 648 k-points, spin-polarised): from 21 s (bands at 11 k-points) to 54 s (bands at 484 k-points) on 16 vCPUs (AMD EPYC), summing to 2.5 min.", "Together these used 3.1 vCPU-hours."]}}